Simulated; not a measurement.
{"property": "how strain changes a point defect's energies", "host": "orthorhombic NiSi", "formula": "NiSi", "defect": "As on a site of Si", "symbol": "As_Si", "method": "Plane-wave PAW DFT, in a supercell of 96 sites with 4×4×4 k-points, Methfessel–Paxton smearing of 0.2 eV and the defect's own symmetry, at 0 K and without vibrations, dispersion or spin–orbit coupling. It started on that site and was rattled and relaxed, and no other site was searched. PBEsol relaxed the atoms to 0.005 eV/Å without strain, and to 0.01 at each strain of the series. r²SCAN and RPBE each moved the atoms again, without strain. Each method has its own lattice and elastic constants, and its cutoff's middle is 390 eV in PBEsol, 570 eV in r²SCAN and 390 eV in RPBE. Each relaxed cell was searched for lower electronic states of that symmetry. A strained one starts from the unstrained structure and magnetic order, so another form may come lower under strain. Dipoles come from the stress less the perfect supercell's, averaged over the defect's own symmetry.", "known_error": "On about 4×4×4 k-points the main method (PBEsol, or RPBE in Fe, Co and Ni) missed 63 measured volumes of solutes and vacancies in elemental metals by just over 25% of their mean size on average, with every clear sign right, which narrowly fails a mark that was set beforehand. It was worst in iron and for both vacancies that were checked, whose contractions came out about twice the measured ones. No compound was checked. The series' departures from straight lines depend on the k-mesh, and are unsure.", "definitions": "Strain and stress are positive in tension. The conventional cell's a lies along x and its b in the plane of x and y, and tensors are listed as xx, yy, zz, yz, xz and xy. The elastic dipole is minus the formation energy's slope in the strain, with the atoms' chemical potentials fixed. The relaxation volume is that energy's slope in the pressure, where 1 Å³ is 6.24 meV/GPa. It's the crystal's change of volume at a fixed number of sites. An atom's listed neighbours are only its nearest, and may leave out bonds that are over about a tenth longer. Under biaxial strain the crystal is a film on the named plane with a free face, and under uniaxial stress a bar along the named direction with free sides, both by linear elasticity.", "notes": ["In this host the slopes under biaxial strain or uniaxial stress depend on the k-mesh, and are rough. In four repeats on a finer k-mesh in this host, a slope under biaxial strain or uniaxial stress moved by 12 to 43% of its record's largest."], "host_crystal": {"space_group": "Pnma", "a_b_c_Å": {"PBEsol": [5.099, 3.359, 5.511], "r²SCAN": [5.111, 3.345, 5.568], "RPBE": [5.213, 3.378, 5.667]}, "volume_per_atom_Å3": {"PBEsol": 11.8, "r²SCAN": 11.9, "RPBE": 12.48}, "bulk_modulus_GPa": {"PBEsol": 182, "r²SCAN": 179, "RPBE": 156}, "elastic_constants_in_PBEsol_GPa": {"C11": 294, "C12": 178, "C13": 100, "C22": 244, "C23": 165, "C33": 246, "C44": 119, "C55": 142, "C66": 141}}, "structure_in_PBEsol": {"point_group_within_0.04_Å": "m", "in_words": "One As has 6 Ni at 2.29 to 2.40 Å, and lies on a site of Si, which in the perfect crystal has 6 neighbours at a mean 2.33 Å.", "nearest_atoms_Å": ["As 0.00 0.00 0.00", "Ni 1.69 0.00 -1.54", "Ni -0.99 -1.70 1.26", "Ni -0.99 1.70 1.26", "Ni -0.89 0.00 -2.22", "Ni 1.59 1.71 0.57", "Ni 1.59 -1.71 0.57"]}, "Bader_charges_and_volumes_in_PBEsol": "As -0.06 e and 14.6 Å³; the perfect host's Ni -0.57 e and 12.2 Å³; the perfect host's Si +0.57 e and 11.4 Å³", "elastic_dipole_eV": {"PBEsol": [4.4, 4.5, 3.3, 0.0, -0.1, 0.0], "r²SCAN": [4.6, 4.9, 3.6, 0.0, -0.1, 0.0], "RPBE": [4.3, 4.7, 3.2, 0.0, -0.1, 0.0]}, "relaxation_volume_Å3": {"PBEsol": 3.4, "r²SCAN": 3.8, "RPBE": 4.0}, "slopes_of_the_formation_energy": {"meV_per_%_of_biaxial_strain": {"(0 0 1)": {"PBEsol": -53, "r²SCAN": -60, "RPBE": -58}}, "meV_per_%_of_strain_under_uniaxial_stress": {"[1 0 0]": {"PBEsol": -11, "r²SCAN": -12, "RPBE": -7}}}, "agreement_of_the_methods": "Each of the defect's volumes and slopes has 3 methods. Of the 3 that aren't close to zero, they agree on every sign, and their range is a median 15% of the largest size.", "series_in_PBEsol": {"hydrostatic_pressure": {"volume_change_%": [-1.5, 0.0, 1.5], "pressure_GPa": [2.82, 0.0, -2.63], "defect": {"change_in_formation_energy_meV": [59, 0, -57], "mean_distance_from_As_to_its_6_nearest_Ni_Å": [2.349, 2.36, 2.371]}}, "biaxial_strain_on_(0 0 1)": {"strain_%": [-2.0, -1.0, 0.0, 1.0, 2.0], "stress_GPa": [-6.68, -3.2, 0.0, 2.91, 5.59], "volume_change_per_unit_strain": 0.92, "defect": {"change_in_formation_energy_meV": [105, 54, 0, -50, -91], "mean_distance_from_As_to_its_6_nearest_Ni_Å": [2.347, 2.353, 2.36, 2.368, 2.375]}}, "uniaxial_stress_along_[1 0 0]": {"strain_%": [-1.0, 0.0, 1.0], "stress_GPa": [-1.74, 0.0, 1.46], "volume_change_per_unit_strain": 0.32, "defect": {"change_in_formation_energy_meV": [12, 0, -12], "mean_distance_from_As_to_its_6_nearest_Ni_Å": [2.358, 2.36, 2.363]}}}, "run_times": ["PBEsol relaxation, in the DFT code (96 atoms): 22 s on 32 vCPUs (AMD EPYC).", "PBEsol relaxation and search for lower states of the perfect supercell, in the DFT code (96 atoms): 40 s on 32 vCPUs (AMD EPYC).", "PBEsol relaxation and search for lower states, in the DFT code (96 atoms): 203 s on 32 vCPUs (AMD EPYC).", "PBEsol relaxations and searches for lower states under strain of the perfect supercell, in the DFT code, 3 runs (96 atoms): 86 to 167 s each on 32 vCPUs (AMD EPYC).", "PBEsol relaxations and searches for lower states under strain, in the DFT code, 3 runs (96 atoms): 310 to 628 s each on 32 vCPUs (AMD EPYC).", "r²SCAN relaxation and search for lower states of the perfect supercell, in the DFT code (96 atoms): 93 s on 32 vCPUs (AMD EPYC).", "r²SCAN relaxation and search for lower states, in the DFT code (96 atoms): 357 s on 32 vCPUs (AMD EPYC).", "RPBE relaxation and search for lower states of the perfect supercell, in the DFT code (96 atoms): 44 s on 32 vCPUs (AMD EPYC).", "RPBE relaxation and search for lower states, in the DFT code (96 atoms): 200 s on 32 vCPUs (AMD EPYC)."]}